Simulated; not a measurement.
{"material": "amorphous Hf₅₁Y₂₃Zr₁₅Si₁₁ oxynitride with 16% N", "family": "amorphous high-κ oxides", "design": {"base": "Hf", "second": "Zr", "second_percent": 15, "third": "Y", "third_percent": 23, "fourth": "Si", "fourth_percent": 11, "nitrogen": 16}, "nominal_atomic_percent": {"Hf": 18.58, "N": 10.17, "O": 53.4, "Si": 4.01, "Y": 8.38, "Zr": 5.46}, "method": "The learned potential PET-MAD-S 1.6 cooled 6 melts of about 98 atoms (starting temperature 4300 to 4500 K) at 94 to 99 K/ps, with its pressure corrected to DFT's, to 45% of their starting temperature, and then to 300 K in a few ps. r²SCAN+rVV10 then relaxed each glass's atoms and volume at 0 K. Springs kept the hot anions from pairing. So fast a quench leaves more disorder than a real glass has, and the composition may really crystallise or unmix. VASP then calculated the cells in r²SCAN+rVV10 at one k-point, without spin. A cell counts as relaxed if no force is over 0.15 eV/Å. A learned potential proposes how the ions follow a strain or a field, and directions in which it slides are pinned. That can leave one cell's modulus a fifth too high. The moduli are Voigt's averages, an upper bound. Neighbours are counted within 1.32 times the cation's usual distance to its three nearest anions, and their means are over the cations. The mean bond length averages each kind of bond's median. The formation energy is from the elements' crystals and molecules, whose runs had their own cutoff and k-meshes, with no correction. The electrons' responses are plain r²SCAN's. The spectrum is of independent electrons on a finer mesh, with the empty bands raised by HSE06's shift. Tauc's line is fitted where α is 30,000 to 200,000 per cm, and no gap is given where it ends well below the cells' lowest transitions. The index is at 633 nm, from ε∞ in a finite field, with that spectrum's dispersion.", "check_against_measurements": {"summary": "Against measurements on dense films and bulk glasses of oxides and oxynitrides, this method's mean error, and its root-mean-square error in a change, were: density 1% low and 5% (45 cases); Young's modulus 18% low and 21% (29 cases); index 1% high and 3% (34 cases); dielectric constant κ 3% low and 37% (76 cases); Tauc gap 13% low and 23% (31 cases, and 1 with no value). Over amorphous materials of all sorts, they were 1% high and 2% for 50 bond lengths, and 1% high and 13% for 53 coordination numbers. No formation energy or thermal conductivity was compared.", "properties": {"density": {"bar": "met", "least_change_taken_as_resolved": "12%"}, "Young's modulus": {"bar": "missed, with an error in a change of 21% (23% among films), against a bar of 11% and 64% for predicting no change", "least_change_taken_as_resolved": "26%"}, "refractive index": {"bar": "missed, with an error in a change of 4.1% among films, against a bar of 3.5% and 19% for predicting no change", "least_change_taken_as_resolved": "7%"}, "dielectric constant κ": {"bar": "missed, with an error in a change of 37% (45% among films), against a bar of 15% and 90% for predicting no change", "least_change_taken_as_resolved": "57%"}, "Tauc gap": {"bar": "missed, with an error in a change of 23%, against a bar of 9% and 39% for predicting no change", "least_change_taken_as_resolved": "26%"}, "mean bond length": {"bar": "missed, with an error in a change of 2.7% among films, against a bar of 2% and 22% for predicting no change", "least_change_taken_as_resolved": "4%"}, "mean coordination number": {"bar": "missed, with an error in a change of 13% (15% among films), against a bar of 10% and 69% for predicting no change", "least_change_taken_as_resolved": "17%"}}}, "density_g_per_cm3": {"mean": 7.432, "standard_error": 0.05, "cells": 6}, "youngs_modulus_gpa": {"mean": 140.025, "standard_error": 6.69, "cells": 6}, "refractive_index": {"mean": 2.151, "standard_error": 0.011, "cells": 4}, "static_dielectric_constant": {"mean": 19.612, "standard_error": 1.723, "cells": 4}, "tauc_gap_ev": {"mean": 4.146, "standard_error": 0.082, "cells": 4}, "mean_coordination": {"mean": 6.06, "standard_error": 0.071, "cells": 6}, "mean_bond_length_angstrom": {"mean": 2.141, "standard_error": 0.005, "cells": 6}, "formation_energy_ev_per_atom": {"mean": -3.332, "standard_error": 0.011, "cells": 6}, "reuss_lower_bound_on_youngs_modulus_gpa": 126.345, "neighbours": {"Hf": {"N": {"number": 1.128, "median_distance_angstrom": 2.124}, "O": {"number": 4.954, "median_distance_angstrom": 2.106}}, "N": {"Hf": {"number": 2.05, "median_distance_angstrom": 2.124}, "Si": {"number": 0.417, "median_distance_angstrom": 1.712}, "Y": {"number": 0.8, "median_distance_angstrom": 2.422}, "Zr": {"number": 0.617, "median_distance_angstrom": 2.178}}, "O": {"Hf": {"number": 1.714, "median_distance_angstrom": 2.106}, "Si": {"number": 0.232, "median_distance_angstrom": 1.643}, "Y": {"number": 0.905, "median_distance_angstrom": 2.316}, "Zr": {"number": 0.546, "median_distance_angstrom": 2.158}}, "Si": {"N": {"number": 1.042, "median_distance_angstrom": 1.712}, "O": {"number": 3.042, "median_distance_angstrom": 1.643}}, "Y": {"N": {"number": 0.96, "median_distance_angstrom": 2.422}, "O": {"number": 5.7, "median_distance_angstrom": 2.316}}, "Zr": {"N": {"number": 1.156, "median_distance_angstrom": 2.178}, "O": {"number": 5.375, "median_distance_angstrom": 2.158}}}, "spectrum": {"note": "Near and below the gap it includes the defect states that so fast a quench leaves.", "photon_energy_ev": [3.1, 3.6, 4.1, 4.6, 5.1, 5.6, 6.1, 6.6, 7.1], "epsilon_2": [0.0, 0.0, 0.014, 0.227, 0.824, 1.715, 2.581, 3.572, 4.451]}, "notes_on_the_results": {"remarks": ["HSE06's highest filled and lowest empty levels at Γ, which may be a defect's, lie 4.05, 4.11, 4.21, 4.44 eV apart in the cells. It puts the six levels on each side of the gap 0.93 eV further apart, on average, than r²SCAN does.", "Tauc's line is fitted to the cells' mean r²SCAN spectrum of independent electrons, raised by that much, where α is 30,000 to 200,000 cm⁻¹. α first reaches 10,000 cm⁻¹ at 4.40 eV and 100,000 cm⁻¹ at 5.20 eV.", "The cells' own indices are 2.178, 2.143, 2.156, 2.127, and those cells' mean density is 7.385 g/cm³."]}, "run_times": ["melt and quench on the learned potential PET-MAD-S 1.6 (with VASP's single points, to correct its pressure), 6 runs (96 to 101 atoms): 5,274 to 13,722 s each on 4 vCPUs (AMD EPYC).", "r²SCAN+rVV10 relaxation in VASP, 6 runs (96 to 101 atoms): 282 to 709 s each on 16 vCPUs (AMD EPYC).", "r²SCAN response to a field in VASP, 4 runs (96 to 99 atoms): 1,644 to 2,134 s each on 16 vCPUs (AMD EPYC).", "r²SCAN+rVV10 force constants in VASP, 4 runs (96 to 99 atoms): 471 to 973 s each on 16 vCPUs (AMD EPYC, Intel Xeon).", "r²SCAN+rVV10 elastic constants in VASP, 6 runs (96 to 101 atoms): 1,096 to 2,461 s each on 16 vCPUs (AMD EPYC).", "HSE06 levels in VASP, 4 runs (96 to 99 atoms): 203 to 505 s each on 16 vCPUs (AMD EPYC).", "r²SCAN optical spectrum in VASP, 4 runs (96 to 99 atoms): 551 to 1,313 s each on 16 vCPUs (AMD EPYC, Intel Xeon)."]}